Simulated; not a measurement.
{"formula": "La3Zn3SbSi2O14", "space_group": "P321", "property": "piezoelectric response", "method": {"name": "r²SCAN, from the Berry phases and stresses of strained cells, the Born charges and the vibrations at Γ, at 0 K", "program": "dft", "known_error": "In our tests of r²SCAN on three crystals like wurtzite, d₃₃ was 2 to 20% from the measured one, and a soft crystal's coefficients, or those whose electrons' and atoms' parts largely cancel, can be much further off."}, "notes": ["The values leave out spin–orbit coupling.", "The remaining notes are on the crystal's structure and ground state.", "The gap in r²SCAN is typically 20 to 30% too narrow, by our tests."], "values": {"largest_longitudinal_e_C_per_m2": null, "largest_longitudinal_d_pC_per_N": null, "largest_shear_d_pC_per_N": null, "size_of_hydrostatic_d_pC_per_N": null, "largest_longitudinal_g_mV_m_per_N": null, "largest_thickness_coupling_k2_percent": null, "largest_shear_thickness_coupling_k2_percent": null, "largest_clamped_film_e31f_C_per_m2": null, "largest_harvesting_figure_GPa": null, "e_C_per_m2": null, "d_pC_per_N": null}, "structure": {"cell": {"a": 8.27, "c": 5.162}, "sites": [["La", "3e", 0.4244, 0, 0], ["Zn", "3f", 0.7575, 0, 0.5], ["Sb", "1a", 0, 0, 0], ["Si", "2d", "1/3", "2/3", 0.5578], ["O", "2d", "1/3", "2/3", 0.243], ["O", "6g", 0.0876, 0.2271, 0.2176], ["O", "6g", 0.1618, 0.682, 0.691]], "relaxed_in": "r²SCAN", "starting_structure": "a calculated one from the Open Quantum Materials Database"}, "ground_state": {"method": "r²SCAN", "program": "dft", "energy_above_hull_meV_per_atom": 2, "magnetic_order": "none"}, "notes_on_the_results": {"notes": ["No reliable coefficients were found. A vibration at Γ is imaginary, at 47i cm⁻¹, so in r²SCAN the crystal would distort, unless zero-point motion or heat holds it. The response to a strain is given only at a minimum. That vibration's kinetic energy is 76% O and 21% La. Moving the atoms along the vibration at 47i cm⁻¹ would lower the space group to P3."]}, "run_times": {"this_property": ["r²SCAN DFPT Γ-point phonons, permittivity and Born charges with their ground state (23 atoms, 36 k-points, further k-points of its own for the field's response): 66 s on 16 vCPUs (AMD EPYC)."]}}